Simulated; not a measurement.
{"formula": "Gd2BiO2", "space_group": "I4/mmm", "property": "core-level shift in X-ray photoemission", "of": {"line": "O 1s", "reference": "IrO₂, in space group 136"}, "method": {"name": "r²SCAN without spin–orbit coupling, with a core electron lifted to the Fermi level on one atom in a supercell of 60 atoms, and the valence electrons relaxed (ΔSCF). Our own script subtracts the reference crystal's result", "program": "VASP 6.6.1", "known_error": "Our only tests on magnets were ten lines of Fe, Co, Ni, NiO, Co₃Sn₂S₂, CuBi₂O₄ and VN (to which r²SCAN gives moments), of which divalent Cu's lay 1.5 eV below the measured one, and the others from 0.7 below to 0.4 above, while in ionic oxides without moments most lines were about 1 eV too high."}, "notes": ["The spins were started in the crystal's antiferromagnetic order. The reference, IrO₂, is calculated with no moments allowed, so any shift includes what the moments themselves do.", "The f states of Gd are treated as ordinary bands, without spin–orbit coupling or a correction for their correlation. If they lie at the Fermi level, both the hole's screening and the energy, which is counted from there, are less sure than usual.", "A positive shift is a higher binding energy than the reference's. The initial-state part is from the level's depth in the ground state, and the screening part is positive where the hole is screened less well than in the reference. Satellites, vibrations and surfaces are left out.", "The level's depth is from the crystal's own cell, and the screening part from two runs of the supercell with the same settings, with the hole and without. There the hole's atom is a species of its own, and the others may have softer PAW files.", "The reference was calculated at its measured structure.", "The remaining notes are on the crystal's structure and ground state.", "Without a U, r²SCAN can turn an insulating oxide or halide with moments into a metal.", "r²SCAN can choose the wrong magnetic order in a metal."], "caution": "Some of these results are doubtful; see the notes after them.", "structure": {"cell": {"a": 3.908, "c": 13.643}, "sites": [["Gd", "4e", 0, 0, 0.3335], ["Bi", "2a", 0, 0, 0], ["O", "4d", 0, 0.5, 0.25]], "relaxed_in": "r²SCAN", "starting_structure": "a calculated one from the Materials Project"}, "values": {"binding_energy_shift_eV": null, "counted_from": "the Fermi level", "reference_counted_from": "the Fermi level"}, "ground_state": {"method": "r²SCAN", "program": "our DFT code", "energy_above_hull_meV_per_atom": 0, "magnetic_order": "antiferromagnetic"}, "notes_on_the_results": {"notes": ["A magnetic oxide or halide that has no gap here may be a false metal, whose orbitals can rearrange throughout the supercell once the hole lowers the symmetry, and so make the hole too cheap. In a cell of 20 atoms a hole's cost differs by 0.27 eV, for that reason or another, so these numbers aren't counted as this crystal's values.", "These are the figures that aren't counted. O: 529.88 eV, which is 0.12 lower than in IrO₂: −1.09 from the level's depth in the ground state, and +0.96 from the screening of the hole."]}, "run_times": {"this_property": ["VASP, r²SCAN ground state with its core levels, 2 runs: 61 s (6 atoms, 1,408 k-points) and 7.9 min (10 atoms, 480 k-points, spin-polarised) on 16 vCPUs (AMD EPYC).", "VASP, r²SCAN ΔSCF core-level binding energy from a ground state and a core-hole run, 3 runs: from 9.2 min (20 atoms, 60 k-points, spin-polarised) to 75 min (60 atoms, 3×3×3 k-mesh, spin-polarised) on 16 vCPUs, summing to 99 min.", "Together these used 29 vCPU-hours.", "Its runs, timed or not, include those on its reference."]}}